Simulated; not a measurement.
{"formula": "InGaP2", "space_group": "R3m", "property": "core-level shift in X-ray photoemission", "of": {"line": "P 2p", "reference": "CoP, in space group 62"}, "method": {"name": "r²SCAN without spin–orbit coupling, with a core electron taken out of one atom in a supercell of 64 atoms, and the valence electrons relaxed (ΔSCF). Our own script subtracts the reference crystal's result", "program": "VASP 6.6.1, with our DFT code and pydefect 0.10.1 for a charged supercell's images", "known_error": "In our tests on 31 lines of mostly covalent crystals with a gap and no oxygen or halogen, it missed the measured shifts by 0.3 eV on average, usually too high, and by about 0.9 in diamond, AlN and ZnS, while in ionic oxides most shifts were about 1 eV too high."}, "notes": ["The hole leaves the supercell charged. The screening part includes a correction of +0.19 eV for its periodic images, with the electrons' permittivity of 9.7 to 9.8 that our DFT code gives in r²SCAN.", "Counted from the valence band's top, as the known error's measurements of such crystals are too, a shift tells as much of that top as of the atom's charge. Counted from the Fermi level, as most spectra are, the line would lie higher by up to that top's real distance from the conduction band. The top is r²SCAN's, whose error differs between kinds of state, so a small shift between two crystals with unlike tops may be the functional's.", "The sites of P are numbered as the structure lists them, and a value without a site is the mean over its atoms.", "A positive shift is a higher binding energy than the reference's. The initial-state part is from the level's depth in the ground state, and the screening part is positive where the hole is screened less well than in the reference. Satellites, vibrations and surfaces are left out.", "The level's depth is from the crystal's own cell, and the screening part from two runs of the supercell with the same settings, with the hole and without. There the hole's atom is a species of its own, and the others may have softer PAW files.", "The reference was calculated at its measured structure."], "caution": "The crystal's structure or ground state is in some doubt; see the notes after the results.", "values": {"binding_energy_from_the_valence_band_top_eV": 127.89, "binding_energy_shift_eV": -1.61, "initial_state_part_eV": -1.98, "screening_part_eV": 0.37, "binding_energy_from_the_valence_band_top_by_site_eV": {"P1": 128.11, "P2": 127.67}, "binding_energy_shift_by_site_eV": {"P1": -1.39, "P2": -1.83}, "initial_state_part_by_site_eV": {"P1": -1.74, "P2": -2.22}, "screening_part_by_site_eV": {"P1": 0.34, "P2": 0.4}, "counted_from": "the valence band's top", "reference_counted_from": "the Fermi level"}, "structure": {"cell": {"a": 4.014, "c": 19.761}, "sites": [["In", "3a", 0, 0, 0], ["Ga", "3a", 0, 0, 0.4997], ["P", "3a", 0, 0, 0.1293], ["P", "3a", 0, 0, 0.6187]], "relaxed_in": "r²SCAN", "starting_structure": "a calculated one from the Materials Project"}, "ground_state": {"method": "r²SCAN", "program": "our DFT code", "energy_above_hull_meV_per_atom": 42, "magnetic_order": "none"}, "notes_on_the_results": {"notes": ["The remaining notes are on the crystal's structure and ground state.", "Another structure of this formula, one from Alexandria in space group I-42d, lies 30 meV per atom below the crystal.", "At its size, the gap in r²SCAN is typically 20 to 40% too narrow, by our tests, and can be under half the real one."]}, "run_times": {"this_property": ["Our DFT code, r²SCAN DFPT permittivity and Born charges with their ground state (4 atoms, 392 k-points, 1,323-point k-mesh for the density and further k-points of its own for the field's response): 27 s on 16 vCPUs (AMD EPYC).", "pydefect, image-charge correction: 2 s on 4 vCPUs (AMD EPYC).", "Its runs, timed or not, include those on its reference."]}}